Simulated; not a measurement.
{"material": "Pnnm NiSb₂(010) on R-3m Y₂C(0001)", "family": "joints between two conductors", "design": {"substrate": "Y2C", "film": "NiSb2", "fit": 1}, "method": "One abrupt interface between two stoichiometric slabs in vacuum, at 0 K, with the film strained to the substrate. Indices are on the axes of each space group's standard setting. Each crystal was relaxed beforehand in r²SCAN+rVV10 in VASP. The learned potential PET-MAD ranked its faces and endings, and with D3 chose the arrangement, and but for magnetic metals and some other magnets set the film's thinning and inner displacements and each slab's far face, which DFT holds as they are. r²SCAN+rVV10 in our DFT code (PAW, 480 eV, dipole correction) relaxed up to 6 Å on each side of the interface, and the same atoms of each slab alone, for up to three pairs of endings. The values are those of the pair with the highest work of separation less the cost of its two cuts, which is the potential's less what the bare slabs gain in DFT.", "check_against_measurements": {"summary": "The works were compared with published values for 30 pairs. The 6 pairs of solid elements, whose values rest on estimated surface energies, were 0.27 J/m² off (root mean square), but the 24 of a metal on a carbide, nitride or boride, mostly measured as liquid drops and then raised by 28% (the median by which the solid metals' calculated surface energies exceed their liquids' measured surface tensions), were 1.3 J/m² too high on average, and their differences hardly beat predicting none (1.15 against 1.26 J/m²). The work functions of 41 faces, nearly all of elements, were 0.31 eV off, and 0.11 eV too low on average. Works between other compounds, and the distance, are unchecked. About a fifth of the library was added after this comparison: most of its magnets, ordered alloys and semimetals, every crystal of over 24 atoms, and those with Pr, Nd or a noble gas.", "properties": {"work of separation": {"bar": "missed, with an error in a change of 1.18 J/m², against a bar of 0.45 and 1.44 for predicting no change", "least_change_taken_as_resolved": "1.45 J/m²"}, "contact potential": {"bar": "missed, with an error in a change of 0.41 eV, against a bar of 0.30 and 0.82 for predicting no change", "least_change_taken_as_resolved": "0.45 eV"}}}, "warnings": ["Nothing tests how far the two crystals would react in time, or whether this interface could be grown. Other faces, endings or oxygen contents can give very different values."], "substrate": {"formula": "Y2C", "space_group": "R-3m", "lattice_lengths_A": [3.61, 3.61, 18.305], "face": "(0001)", "cells_in_the_ending": 1, "outer_planes_before_relaxing": "Y, C at 1.3 Å, Y at 2.7 Å", "on_the_relaxed_bare_face": "each element's outermost atom lies at a depth of 0.0 Å for Y and 1.2 Å for C", "bare_work_function_eV": 4.02}, "film": {"formula": "NiSb2", "space_group": "Pnnm", "lattice_lengths_A": [5.172, 6.294, 3.848], "face": "(010)", "cells_in_the_ending": 1, "outer_planes_before_relaxing": "Sb, Ni at 0.9 Å, Sb at 1.8 Å", "on_the_relaxed_bare_face": "each element's outermost atom lies at a depth of 0.0 Å for Sb and 1.0 Å for Ni", "note": "The lattice lengths are the unstrained crystal's, and the bare levels the strained film's.", "bare_work_function_eV": 4.59}, "fit": "6 cells of NiSb₂(010) on 11 of Y₂C(0001), with [10-2] along [41-50], in 124.2 Å² and 138 atoms; the film is strained by +3.0% and +0.9% in the plane and −1.2% along its normal", "values": {"work_of_separation_J_per_m2": 2.4, "shortest_distance_across_A": 2.96, "contact_potential_eV": 0.57}, "standard_errors": {}, "definitions": {"work_of_separation_J_per_m2": "The energy to part the interface into two relaxed slabs, with the film still strained.", "shortest_distance_across_A": "The shortest distance between an atom of the substrate and one of the film.", "contact_potential_eV": "The film's work function less the substrate's, on the bare faces that join."}, "search": ["the learned potential PET-MAD, with D3's dispersion, relaxed 32 placings, and has a work of separation of 2.34 J/m² for this one", "Y₂C ends, before relaxing and in one cell of its face, in Y, C at 1.3 Å, Y at 2.7 Å", "NiSb₂ ends, before relaxing and in one cell of its face, in Sb, Ni at 0.9 Å, Sb at 1.8 Å"], "other_endings": [], "bonding": "shortest distance across 2.96 Å (Sb–Y, the film's atom first); contacts within 1.17 times their covalent radii and 0.7 Å of both atoms' shortest: Sb–Y 16.1 per nm² at 2.96–3.78 Å, Ni–Y 4.8 per nm² at 3.29–3.63 Å", "structure": {"cell_A": [[-1.805, 9.38, 0.0], [-12.636, -3.127, 0.0], [0.0, 0.0, 35.84]], "symbols": "Y C Y Y C Y Y C Y Y C Y Y C Y Y C Y Y C Y Y C Y Y C Y Y C Y Y C Y Y C Y Y C Y Y C Y Y C Y Y C Y Y C Y Y C Y Y C Y Y C Y Y C Y Y C Y Sb Ni Sb Sb Ni Sb Sb Ni Sb Sb Ni Sb Sb Ni Sb Sb Ni Sb Sb Ni Sb Sb Ni Sb Sb Ni Sb Sb Ni Sb Sb Ni Sb Sb Ni Sb Sb Ni Sb Sb Ni Sb Sb Ni Sb Sb Ni Sb Sb Ni Sb Sb Ni Sb Sb Ni Sb Sb Ni Sb Sb Ni Sb Sb Ni Sb Sb Ni Sb Sb Ni Sb", "substrate_atoms": 66, "positions_from_the_learned_potential_A": [[-10.81, 2.1, 6.91], [-9.01, 1.06, 8.2], [-10.81, 0.01, 9.59], [-9.03, 1.06, 12.98], [-10.81, 0.09, 14.33], [-10.81, 2.22, 15.7], [-12.62, 5.22, 6.91], [-10.82, 4.18, 8.2], [-12.62, 3.14, 9.59], [-10.85, 4.21, 13.04], [-12.68, 3.2, 14.46], [-12.71, 5.28, 15.71], [-7.2, 2.1, 6.91], [-5.4, 1.06, 8.2], [-7.2, 0.01, 9.59], [-5.38, 0.98, 13.04], [-7.23, -0.06, 14.28], [-7.26, 1.94, 15.65], [-9.01, 5.22, 6.91], [-7.21, 4.18, 8.2], [-9.01, 3.14, 9.59], [-7.2, 4.13, 13.0], [-8.99, 3.16, 14.37], [-8.98, 5.24, 15.68], [-9.01, -1.03, 6.91], [-9.01, 7.31, 8.2], [-10.81, 6.27, 9.59], [-9.01, 7.27, 13.0], [-10.85, 6.27, 14.35], [-9.09, -1.07, 15.62], [-3.59, 2.1, 6.91], [-1.79, 1.06, 8.2], [-3.59, 0.01, 9.59], [-1.82, 1.1, 13.07], [-3.62, -0.0, 14.45], [-3.61, 2.04, 15.85], [-5.4, 5.22, 6.91], [-3.6, 4.18, 8.2], [-5.4, 3.14, 9.59], [-3.59, 4.12, 13.06], [-5.41, 3.03, 14.31], [-5.43, 5.09, 15.65], [-5.4, -1.03, 6.91], [-5.4, 7.31, 8.2], [-7.2, 6.27, 9.59], [-5.39, 7.28, 13.03], [-7.19, 6.25, 14.38], [-5.36, -1.11, 15.76], [-12.62, -1.03, 6.91], [-10.82, -2.07, 8.2], [-12.62, -3.11, 9.59], [-10.85, -2.05, 12.98], [-12.62, -3.07, 14.3], [-12.61, -0.93, 15.68], [-1.79, 5.22, 6.91], [-12.62, 1.06, 8.2], [-1.79, 3.14, 9.59], [-12.68, 1.12, 13.08], [-1.85, 3.18, 14.5], [-1.87, 5.25, 15.84], [-3.59, 8.35, 6.91], [-1.79, 7.31, 8.2], [-3.59, 6.27, 9.59], [-1.81, 7.3, 13.02], [-3.59, 6.22, 14.31], [-3.58, 8.34, 15.65], [-13.72, 4.09, 28.93], [-13.38, 1.82, 27.9], [-11.19, 3.04, 27.39], [-1.9, 5.47, 25.8], [-10.29, 2.64, 24.97], [-12.38, 1.38, 24.14], [-14.03, 4.24, 22.74], [-13.45, 1.85, 21.87], [-11.35, 3.09, 21.09], [-1.84, 5.47, 19.55], [-10.26, 2.54, 18.87], [-12.31, 1.2, 18.05], [-10.41, -1.64, 28.93], [-11.88, 5.47, 27.9], [-9.69, 6.69, 27.39], [-13.03, 5.99, 25.8], [-8.79, 6.29, 24.97], [-10.87, 5.03, 24.14], [-10.7, -1.5, 22.74], [-11.94, 5.49, 21.87], [-9.85, 6.76, 21.06], [-12.98, 5.92, 19.55], [-8.74, 6.27, 18.81], [-10.76, 4.86, 18.05], [-2.58, 3.57, 28.93], [-2.25, 1.3, 27.9], [-12.7, -0.6, 27.39], [-3.41, 1.83, 25.8], [-11.8, -1.0, 24.97], [-1.25, 0.86, 24.14], [-2.9, 3.73, 22.74], [-2.32, 1.35, 21.88], [-12.84, -0.55, 21.08], [-3.35, 1.87, 19.55], [-11.76, -1.11, 18.84], [-1.19, 0.78, 18.02], [-7.4, 5.66, 28.93], [-7.07, 3.38, 27.9], [-4.87, 4.61, 27.39], [-8.22, 3.91, 25.8], [-3.97, 4.21, 24.97], [-6.06, 2.95, 24.14], [-7.71, 5.82, 22.74], [-7.12, 3.44, 21.88], [-5.04, 4.71, 21.07], [-8.19, 3.88, 19.57], [-3.91, 4.27, 18.79], [-5.9, 3.04, 18.03], [-4.09, -0.07, 28.93], [-5.56, 7.03, 27.9], [-3.37, 8.25, 27.39], [-6.71, 7.56, 25.8], [-2.47, 7.85, 24.97], [-4.56, 6.6, 24.14], [-4.4, 0.09, 22.74], [-5.63, 7.09, 21.89], [-3.53, 8.34, 21.07], [-6.68, 7.59, 19.57], [-2.42, 7.83, 18.8], [-4.46, 6.64, 18.01], [-8.9, 2.01, 28.93], [-8.57, -0.26, 27.9], [-6.38, 0.96, 27.39], [-9.72, 0.26, 25.8], [-5.48, 0.56, 24.97], [-7.56, -0.7, 24.14], [-9.19, 2.15, 22.75], [-8.62, -0.24, 21.87], [-6.54, 1.05, 21.06], [-9.68, 0.17, 19.54], [-5.42, 0.63, 18.79], [-7.39, -0.7, 18.04]], "relaxed_positions_A": [[-10.81, 2.1, 6.91], [-9.01, 1.06, 8.2], [-10.81, 0.01, 9.59], [-9.03, 1.05, 12.92], [-10.82, 0.07, 14.28], [-10.82, 2.2, 15.62], [-12.62, 5.22, 6.91], [-10.82, 4.18, 8.2], [-12.62, 3.14, 9.59], [-10.86, 4.2, 12.96], [-12.68, 3.2, 14.37], [-12.73, 5.26, 15.66], [-7.2, 2.1, 6.91], [-5.4, 1.06, 8.2], [-7.2, 0.01, 9.59], [-5.41, 1.0, 12.98], [-7.24, -0.06, 14.24], [-7.27, 1.95, 15.61], [-9.01, 5.22, 6.91], [-7.21, 4.18, 8.2], [-9.01, 3.14, 9.59], [-7.2, 4.14, 12.95], [-9.0, 3.15, 14.31], [-9.0, 5.23, 15.63], [-9.01, -1.03, 6.91], [-9.01, 7.31, 8.2], [-10.81, 6.27, 9.59], [-9.02, 7.28, 12.95], [-10.86, 6.27, 14.29], [-9.1, -1.08, 15.57], [-3.59, 2.1, 6.91], [-1.79, 1.06, 8.2], [-3.59, 0.01, 9.59], [-1.84, 1.09, 13.0], [-3.63, -0.01, 14.39], [-3.63, 2.06, 15.78], [-5.4, 5.22, 6.91], [-3.6, 4.18, 8.2], [-5.4, 3.14, 9.59], [-3.62, 4.14, 13.0], [-5.42, 3.04, 14.26], [-5.44, 5.11, 15.61], [-5.4, -1.03, 6.91], [-5.4, 7.31, 8.2], [-7.2, 6.27, 9.59], [-5.41, 7.29, 12.97], [-7.21, 6.24, 14.34], [-5.4, -1.08, 15.71], [-12.62, -1.03, 6.91], [-10.82, -2.07, 8.2], [-12.62, -3.11, 9.59], [-10.86, -2.06, 12.92], [-12.63, -3.08, 14.25], [-12.62, -0.94, 15.61], [-1.79, 5.22, 6.91], [-12.62, 1.06, 8.2], [-1.79, 3.14, 9.59], [-12.69, 1.11, 13.0], [-1.85, 3.17, 14.41], [-1.88, 5.25, 15.77], [-3.59, 8.35, 6.91], [-1.79, 7.31, 8.2], [-3.59, 6.27, 9.59], [-1.83, 7.3, 12.96], [-3.6, 6.22, 14.26], [-3.6, 8.34, 15.59], [-13.68, 4.07, 28.91], [-13.35, 1.8, 27.88], [-11.16, 3.02, 27.37], [-1.87, 5.45, 25.78], [-10.26, 2.62, 24.96], [-12.34, 1.36, 24.12], [-14.01, 4.24, 22.72], [-13.43, 1.86, 21.88], [-11.33, 3.12, 21.07], [-1.82, 5.48, 19.55], [-10.26, 2.56, 18.84], [-12.31, 1.22, 17.98], [-10.37, -1.66, 28.91], [-11.85, 5.45, 27.88], [-9.65, 6.67, 27.37], [-13.0, 5.97, 25.78], [-8.75, 6.27, 24.96], [-10.84, 5.01, 24.12], [-10.69, -1.5, 22.72], [-11.92, 5.5, 21.87], [-9.83, 6.78, 21.03], [-12.96, 5.95, 19.53], [-8.76, 6.29, 18.77], [-10.77, 4.87, 17.99], [-2.55, 3.55, 28.91], [-2.22, 1.28, 27.88], [-12.66, -0.62, 27.37], [-3.37, 1.8, 25.78], [-11.76, -1.02, 24.96], [-1.21, 0.84, 24.12], [-2.89, 3.73, 22.72], [-2.3, 1.35, 21.88], [-12.83, -0.53, 21.06], [-3.34, 1.86, 19.55], [-11.76, -1.08, 18.81], [-1.17, 0.79, 17.97], [-7.36, 5.64, 28.91], [-7.03, 3.36, 27.88], [-4.84, 4.59, 27.37], [-8.19, 3.89, 25.78], [-3.94, 4.19, 24.96], [-6.03, 2.93, 24.12], [-7.69, 5.81, 22.71], [-7.11, 3.44, 21.88], [-5.02, 4.72, 21.04], [-8.18, 3.9, 19.52], [-3.9, 4.26, 18.78], [-5.86, 3.02, 17.98], [-4.06, -0.1, 28.91], [-5.53, 7.01, 27.88], [-3.34, 8.23, 27.37], [-6.68, 7.54, 25.78], [-2.44, 7.83, 24.96], [-4.52, 6.57, 24.12], [-4.39, 0.09, 22.72], [-5.61, 7.09, 21.87], [-3.51, 8.35, 21.04], [-6.67, 7.58, 19.52], [-2.41, 7.85, 18.78], [-4.4, 6.61, 17.97], [-8.87, 1.99, 28.91], [-8.54, -0.29, 27.88], [-6.34, 0.94, 27.37], [-9.69, 0.24, 25.78], [-5.44, 0.54, 24.96], [-7.53, -0.72, 24.12], [-9.18, 2.15, 22.72], [-8.61, -0.23, 21.88], [-6.52, 1.06, 21.04], [-9.68, 0.21, 19.55], [-5.42, 0.62, 18.78], [-7.4, -0.67, 18.0]], "largest_force_eV_per_A": 0.018}, "run_times": ["structure search with the learned potential PET-MAD and D3 (138 atoms): 101 s on 16 vCPUs (AMD EPYC).", "r²SCAN+rVV10 relaxation of a slab in our DFT code, 2 runs (72 to 138 atoms): 177 to 687 s each on 16 vCPUs (Intel Xeon).", "r²SCAN+rVV10 single point of a slab in our DFT code, 2 runs (72 to 138 atoms): 185 to 621 s each on 16 vCPUs (Intel Xeon).", "r²SCAN+rVV10 relaxation of a slab in our DFT code (66 atoms): 532 s on 16 vCPUs (Intel Xeon).", "r²SCAN+rVV10 single point of a slab in our DFT code (66 atoms): 516 s on 16 vCPUs (Intel Xeon)."]}